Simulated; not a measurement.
{"formula": "Sc8RuZn2", "space_group": "C2/m", "property": "magnetic moments under pressure", "method": {"name": "r²SCAN, from cells of slightly less and more volume with the shape and atoms relaxed, at 0 K", "program": "dft", "known_error": "In our tests of r²SCAN on three strongly magnetic metals, the net moment's fall with pressure was within 12% of the measured one in two of them, but three times too small in YFe₂, and in 29 crystals whose d ln m/d ln V was 1 or more, another meta-GGA found no magnetic order in half, and typically differed by a factor of two in the rest."}, "caution": "The crystal's structure or ground state is in some doubt; see the notes after the results.", "values": {"log_moment_slope_with_log_volume": 1.04, "hydrostatic_bulk_modulus_GPa": 73.6}, "structure": {"cell": {"a": 16.03, "b": 4.826, "c": 6.315, "beta": 109.76}, "sites": [["Sc", "4i", 0.0918, 0, 0.438], ["Sc", "4i", 0.161, 0, 0.9651], ["Sc", "4i", 0.3057, 0, 0.7034], ["Sc", "4i", 0.4765, 0, 0.213], ["Ru", "2a", 0, 0, 0], ["Zn", "4i", 0.3194, 0, 0.2944]], "relaxed_in": "r²SCAN", "starting_structure": "a calculated one from the Alexandria database"}, "ground_state": {"method": "r²SCAN", "program": "dft", "energy_above_hull_meV_per_atom": 15, "magnetic_order": "ferromagnetic", "kind_of_order_is_decided_in_this_method": false}, "notes_on_the_results": {"notes": ["With 2% less and more volume (steps of 0.02 in ln V), and the shape and atoms relaxed, in the same magnetic order, the pressure changes by +1.53 and −1.41 GPa, which is a bulk modulus of 73.6 GPa. Each 1% of volume changes a by 0.32%, b by 0.36% and c by 0.33%, and the angles too.", "The integral of the spin density's size, which is 0.15 μB per atom, changes by −2.13% when squeezed and by +2.04% when stretched, so d ln m/d ln V is 1.04. The net moment changes by −0.020 and +0.018 μB per formula unit.", "The remaining notes are on the crystal's structure and ground state.", "The magnetic order is undecided, since the lowest states are too close to rank with confidence. DFT often gives a metal weak moments that the real one lacks, so this one's may not be real."]}, "run_times": {"this_property": ["r²SCAN relaxation in a fixed cell, 7 runs (11 atoms, 400 k-points, spin-polarised): from 32 s (1 step) to 1.8 min (4 steps) on 16 vCPUs (AMD EPYC), summing to 8.2 min."]}}